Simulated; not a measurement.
{"formula": "SnRuIrO6", "space_group": "P4_2nm", "property": "Mössbauer parameters", "of": {"nucleus": "99Ru"}, "method": {"name": "r²SCAN", "program": "dft", "known_error": "In our tests its isomer shifts missed 11 measured ones by 0.06 mm/s on average, of a range of 1.9."}, "notes": ["The parameters are for atoms at rest. Velocities are for the γ ray of 89.4 keV. The coupling is eQVzz, for the excited level's tabulated quadrupole moment Q of +231 mb (Stone, IAEA, INDC(NDS)-0833, 2021).", "The hyperfine field rests on the calculated magnetic order, leaves out its orbital and dipolar parts, which can be as large, and isn't given as a value. In our tests on two oxides, with parallel spins, it was 0.9 and 2.9 times the measured one.", "The isomer shift is against Ru metal, from the density at the nucleus by a straight line that is fitted to the measured shifts of 11 sites. Four of those are complex ions, which we calculated in salts of our own choice. We haven't compared this nucleus's calculated couplings with measured ones.", "Spin–orbit coupling is left out, which can move the gradients at and beside Sn and Ir. In our tests it moved some heavy elements' by next to nothing, and Bi's in Bi₂Se₃ by over half.", "The gradients are those of the magnetic state, whose order, uneven filling of the orbitals or slight distortion can give a site a gradient or an asymmetry that the structure's symmetry forbids.", "The gradient at Ru depends on how its open d shell is filled, which spin–orbit coupling, left out here, can change. In our tests on four salts of Fe with nearly degenerate d orbitals, the splittings were mostly 1.6 to 3 times too large.", "The remaining notes are on the crystal's structure and ground state.", "The magnetic orders were compared without spin–orbit coupling, which is strong on Ru and Ir, and can change which is lowest.", "r²SCAN can choose the wrong magnetic order, or give one to a crystal that really has none."], "caution": "The crystal's structure or ground state is in some doubt; see the notes after the results.", "values": {"sites": {"Ru": {"isomer_shift_mm_per_s": -0.26, "quadrupole_coupling_mm_per_s": 1.16, "Vzz_1e21_V_per_m2": 15.0, "asymmetry": 0.06, "Vzz_axis": "at right angles to c (towards a neighbouring O)", "contact_hyperfine_field_T": null}}}, "structure": {"cell": {"a": 4.582, "c": 9.546}, "sites": [["Sn", "2a", 0, 0, 0], ["Ru", "2a", 0, 0, 0.3319], ["Ir", "2a", 0, 0, 0.6683], ["O", "4c", 0.1855, 0.1855, 0.4994], ["O", "4c", 0.1971, 0.1971, 0.1702], ["O", "4c", 0.1971, 0.1971, 0.8305]], "relaxed_in": "r²SCAN", "starting_structure": "a calculated one from the Alexandria database"}, "ground_state": {"method": "r²SCAN", "program": "dft", "energy_above_hull_meV_per_atom": 66, "magnetic_order": "ferrimagnetic", "kind_of_order_is_decided_in_this_method": false}, "notes_on_the_results": {"notes": ["At Ru the calculation gives a contact hyperfine field of −30.3 T, counted as positive along the crystal's net spin moment.", "By Löwdin's projections, Ru's d orbitals hold 6.20 electrons, and dxy + dx²−y² − (dxz + dyz)/2 − dz² is +0.54, with z along the axis of Vzz. These counts move charge from anions to cations, so they compare only between sites with like neighbours, and to about 0.03 electron. A positive imbalance makes Vzz more positive, but uneven p orbitals, which aren't counted, often outweigh it.", "The remaining notes are on the crystal's structure and ground state.", "The magnetic order is undecided, since the lowest states are too close to rank with confidence.", "Without a U, the gap in r²SCAN of a compound with moments on an open d shell can be several times too narrow."]}, "run_times": {"this_property": ["r²SCAN single point with electric field gradients (18 atoms, 196 k-points, spin-polarised): 54 s on 4 vCPUs (AMD EPYC).", "r²SCAN single point (18 atoms, 196 k-points, spin-polarised): 57 s on 4 vCPUs (AMD EPYC).", "Together these used 7.4 vCPU-minutes."]}}